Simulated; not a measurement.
{"formula": "K2SnF4", "space_group": "Fdd2", "property": "spin–orbit splittings at the band edges", "method": {"name": "r²SCAN with spin–orbit coupling", "program": "dft", "known_error": "In our tests on 11 semiconductors with no atom heavier than tellurium, r²SCAN's split-off energies were typically 5% under the measured ones (in Carrier and Wei, arXiv:cond-mat/0403409), while its gaps are usually too narrow, and its spin splittings have had only one test against measurement (Sakano et al., arXiv:1205.3005)."}, "notes": ["The bands, and so the gap, were made self-consistent with spin–orbit coupling, with no atom moved.", "Coordinates of k are in the reciprocal axes of the conventional cell.", "The remaining notes are on the crystal's structure and ground state.", "The gap of a halide in r²SCAN is typically 25 to 35% too narrow, by our tests."], "structure": {"cell": {"a": 12.286, "b": 14.219, "c": 6.543}, "sites": [["K", "16b", 0.0581, 0.2186, 0], ["Sn", "8a", 0, 0, 0.3107], ["F", "16b", 0.0761, 0.3622, 0.7491], ["F", "16b", 0.1065, 0.0426, 0.0779]], "relaxed_in": "r²SCAN", "starting_structure": "a calculated one from the Alexandria database"}, "values": {"r²SCAN_gap_without_the_coupling_eV": 3.75, "r²SCAN_gap_with_the_coupling_eV": 3.74, "valence_top_at": "Γ", "conduction_bottom_at": "near k = (1, 0.96, 0.04)", "valence_spin_splitting_meV": 0, "valence_spin_splitting_coefficient_α_eV_Å": 0.1, "conduction_spin_splitting_meV": 3}, "ground_state": {"method": "r²SCAN", "program": "dft", "energy_above_hull_meV_per_atom": 58, "magnetic_order": "none"}, "notes_on_the_results": {"notes": ["Without the coupling, neither edge is a threefold level that lies clear of the other bands, so no split-off energy is given.", "Spins at the valence edge: the band's two branches lie within 1 meV of each other. Near Γ they part by 2αk, with a linear coefficient α of 0.10 eV Å along [0 1 0], 0.07 along [1 0 0], and next to nothing at right angles to both. The spins circle round the point at right angles to k, in Rashba's pattern. Their component along any one axis makes up at most 72% of their squared length, with each direction of k weighted by its splitting squared. Rashba's pattern makes up 95% of the spins' squared length, with the same weights.", "Spins at the conduction edge: the band's two branches lie 2.6 meV apart. The edge lies 0.044 Å⁻¹ from the zone-boundary point k = (1, 1, 0), where time reversal makes them meet, and 6.2 meV lower than the band there. That is more than the splitting, so the edge has been moved by something else, and no linear coefficient describes it."]}, "run_times": {"this_property": ["r²SCAN+SOC single point with band energies (14 atoms, 32 k-points, with a search for the band edges over many further k-points): 47 s on 16 vCPUs (Intel Xeon)."]}}